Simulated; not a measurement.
{"formula": "Na2CePuTe4", "space_group": "P2/m", "property": "band gap", "method": {"name": "HSE06, without phonons or spin–orbit coupling", "program": "dft", "known_error": "We have no test on such magnets, and in our tests on four magnetic dioxides of actinides HSE06 missed the measured gap by 0.3 eV on average."}, "notes": ["Whether the gap is direct is judged in the zone of the magnetic cell, which is twice as large as the crystal's primitive cell and folds its bands.", "Spin–orbit coupling, which is left out, splits the 5f bands of plutonium, and may change this gap markedly.", "HSE06 with spin–orbit coupling isn't set up here for magnets.", "The remaining notes are on the crystal's structure and ground state.", "r²SCAN leaves the 4f electron of trivalent Ce at the Fermi level, which can make an insulator a metal. A partly filled 4f shell has several states in r²SCAN, and a calculation can end in one that is up to 0.1 eV per atom above the lowest.", "A partly filled 5f shell has several states in r²SCAN, and a calculation can end in one that is up to 0.1 eV per atom above the lowest, with another gap and another ranking of the magnetic orders.", "Spin–orbit coupling, which is left out, splits the 5f bands of plutonium, and may change the band gap markedly.", "r²SCAN+rVV10 can choose the wrong magnetic order, or give one to a crystal that really has none."], "caution": "The crystal's structure or ground state is in some doubt; see the notes after the results.", "values": {"band_gap_eV": 1.76, "gap_type": "indirect, but nearly direct", "least_direct_gap_eV": 1.77, "band_gap_with_spin_orbit_eV": null}, "structure": {"cell": {"a": 7.867, "b": 4.555, "c": 7.817, "beta": 109.64}, "sites": [["Na", "1a", 0, 0, 0], ["Na", "1e", 0.5, 0.5, 0], ["Ce", "1f", 0, 0.5, 0.5], ["Pu", "1g", 0.5, 0, 0.5], ["Te", "2m", 0.2509, 0, 0.743], ["Te", "2n", 0.257, 0.5, 0.26]], "relaxed_in": "r²SCAN+rVV10", "starting_structure": "a calculated one from the Alexandria database"}, "ground_state": {"method": "r²SCAN+rVV10", "program": "dft", "energy_above_hull_meV_per_atom": 0, "band_gap_eV": 0.23, "magnetic_order": "antiferromagnetic", "kind_of_order_is_decided_in_this_method": false}, "notes_on_the_results": {"notes": ["The remaining notes are on the crystal's structure and ground state.", "The ground state's moments on plutonium are the spins alone, without the orbital moments that spin–orbit coupling brings. The real moments on plutonium, and their order, may be quite different, or they may vanish.", "The magnetic order is undecided, since the lowest states are too close to rank with confidence.", "The pattern of the opposed spins is in doubt, since the order that was lowest in rougher runs seems to lack a change of structure by which the ground state gained."]}, "run_times": {"this_property": ["HSE06 single point with band energies, with its SCF unconverged, 2 runs (16 atoms, 18 k-points, bands at 7 k-points, spin-polarised): 77 s to 5.3 min each on 16 vCPUs.", "PBEsol+U single point, 2 runs (16 atoms, 6 k-points, spin-polarised): 42 s to 11 min each on 4 vCPUs (Intel Xeon).", "PBEsol+U search for the lowest filling of the orbitals (16 atoms, 6 k-points, spin-polarised, light settings): 11 min on 4 vCPUs (Intel Xeon).", "HSE06 single point with band energies (16 atoms, 18 k-points, bands at 7 k-points, spin-polarised): 14 min on 32 vCPUs (Intel Xeon).", "Together these used 11 vCPU-hours."]}}